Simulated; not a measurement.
{"formula": "BaYbMgAs2", "space_group": "Cmc2_1", "property": "band gap", "method": {"name": "HSE06, without phonons or spin–orbit coupling, but for the values that name the coupling", "program": "dft", "known_error": "In our tests on two compounds of divalent ytterbium, HSE06's gap without spin–orbit coupling was 0.3 and 0.85 eV narrower than the measured one."}, "notes": ["The change that spin–orbit coupling makes to the gap is from HSE06 made self-consistent with it.", "HSE06 puts ytterbium's filled 4f levels too high, so a gap that starts from them is too narrow, and far too narrow with the coupling.", "Coordinates of k are in the reciprocal axes of the conventional cell.", "The remaining notes are on the crystal's structure and ground state.", "r²SCAN binds trivalent Yb too weakly, by about 0.6 eV for each Yb atom beyond its usual error, and divalent YbCl₂ by 0.4, in our tests against measurement."], "caution": "The crystal's structure or ground state is in some doubt; see the notes after the results.", "values": {"band_gap_eV": 0.62, "gap_type": "indirect", "valence_top_at": "Γ", "conduction_bottom_at": "zone-boundary point k = (0, 1, 0)", "least_direct_gap_eV": 0.79, "least_direct_gap_at": "zone-boundary point k = (0, 1, 0)", "band_gap_with_spin_orbit_eV": 0.32, "least_direct_gap_with_spin_orbit_eV": 0.41}, "structure": {"cell": {"a": 4.417, "b": 17.741, "c": 6.972}, "sites": [["Ba", "4a", 0, 0.1977, 0], ["Yb", "4a", 0, 0.0252, 0.2906], ["Mg", "4a", 0, 0.4061, 0.1209], ["As", "4a", 0, 0.162, 0.5199], ["As", "4a", 0, 0.4468, 0.5011]], "relaxed_in": "r²SCAN+rVV10", "starting_structure": "a calculated one from the Open Quantum Materials Database"}, "ground_state": {"method": "r²SCAN+rVV10", "program": "dft", "energy_above_hull_meV_per_atom": 0, "band_gap_eV": 0.0, "band_gap_with_spin_orbit_eV": 0.0, "magnetic_order": "none"}, "notes_on_the_results": {"notes": ["The structure was relaxed as a metal's, since r²SCAN+rVV10 leaves it no gap.", "The remaining notes are on the crystal's structure and ground state.", "r²SCAN puts ytterbium's filled 4f states too high, which often closes a gap. In that functional the crystal's electrons nearly fill whole bands, so the real one may well be a semiconductor.", "Spin–orbit coupling takes the ground state's density of states at the Fermi level from 0.30 to 1.69 per eV per atom. So large a change may come from a sharp peak, and is then unreliable."]}, "run_times": {"this_property": ["HSE06 single point with band energies, 4 runs (10 atoms): from 88 s (48 k-points, bands at 3 k-points) to 4.4 min (36 k-points, bands at 3 k-points) on 16 vCPUs, summing to 10 min.", "HSE06+SOC single point with band energies, 2 runs (10 atoms, 36 k-points): 9.4 min (bands at 1 k-point) and 12 min (bands at 4 k-points) on 32 vCPUs (Intel Xeon).", "Together these used 14 vCPU-hours."]}}